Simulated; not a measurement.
{"formula": "Ta2CoIrSn2", "space_group": "Pm", "property": "spin–orbit splittings at the band edges", "method": {"name": "r²SCAN with spin–orbit coupling", "program": "dft", "known_error": "In our tests on 11 semiconductors with no atom heavier than tellurium, r²SCAN's split-off energies were typically 5% under the measured ones (in Carrier and Wei, arXiv:cond-mat/0403409), while its gaps are usually too narrow, and its spin splittings have had only one test against measurement (Sakano et al., arXiv:1205.3005)."}, "notes": ["The bands, and so the gap, were made self-consistent with spin–orbit coupling, with no atom moved.", "Coordinates of k are in the reciprocal axes of the conventional cell.", "The remaining notes are on the crystal's structure and ground state.", "r²SCAN puts the magnetic metals Cr, Fe and Co too low in energy beside many of their compounds, so one that has been made can seem unstable, most of all where that element is among its competing phases.", "In an intermetallic compound, boride, carbide or silicide of a transition metal, the gap in r²SCAN can be too wide as well as too narrow.", "With spin–orbit coupling a gap in r²SCAN is usually too narrow, so it needn't be nearer the real one than the gap without."], "caution": "The crystal's structure or ground state is in some doubt; see the notes after the results.", "values": {"r²SCAN_gap_without_the_coupling_eV": 1.17, "r²SCAN_gap_with_the_coupling_eV": 1.06, "valence_top_at": "near k = (0, 0, 0.17)", "conduction_bottom_at": "near k = (0.5, 0.48, −0.5)", "valence_spin_splitting_meV": 8, "valence_spin_splitting_coefficient_α_eV_Å": 0.06, "conduction_spin_splitting_meV": 14, "conduction_spin_splitting_coefficient_α_eV_Å": 0.23}, "structure": {"cell": {"a": 7.437, "b": 4.284, "c": 14.217, "beta": 99.85}, "sites": [["Ta", "1a", 0, 0, 0], ["Ta", "1a", 0.243, 0, 0.7491], ["Ta", "1a", 0.4911, 0, 0.49], ["Ta", "1a", 0.7519, 0, 0.2496], ["Ta", "1b", 0.2416, 0.5, 0.2491], ["Ta", "1b", 0.4888, 0.5, 0.9974], ["Ta", "1b", 0.7439, 0.5, 0.7468], ["Ta", "1b", 0.9935, 0.5, 0.4897], ["Co", "1a", 0.0589, 0, 0.187], ["Co", "1a", 0.3045, 0, 0.9361], ["Co", "1a", 0.8079, 0, 0.4301], ["Co", "1b", 0.3045, 0.5, 0.4297], ["Ir", "1a", 0.5546, 0, 0.6819], ["Ir", "1b", 0.0558, 0.5, 0.6827], ["Ir", "1b", 0.558, 0.5, 0.1858], ["Ir", "1b", 0.8077, 0.5, 0.9363], ["Sn", "1a", 0.1207, 0, 0.3709], ["Sn", "1a", 0.3593, 0, 0.1206], ["Sn", "1a", 0.6079, 0, 0.8742], ["Sn", "1a", 0.8655, 0, 0.6114], ["Sn", "1b", 0.1293, 0.5, 0.8755], ["Sn", "1b", 0.3648, 0.5, 0.6117], ["Sn", "1b", 0.6214, 0.5, 0.3764], ["Sn", "1b", 0.8821, 0.5, 0.1273]], "relaxed_in": "r²SCAN", "starting_structure": "a calculated one from the Open Quantum Materials Database"}, "ground_state": {"method": "r²SCAN", "program": "dft", "energy_above_hull_meV_per_atom": 21, "magnetic_order": "none"}, "notes_on_the_results": {"notes": ["Without the coupling, neither edge is a threefold level that lies clear of the other bands, so no split-off energy is given.", "Spins at the valence edge: the band's two branches lie 8.1 meV apart. The edge lies 0.075 Å⁻¹ from Γ, where time reversal makes them meet, and under 1 meV higher than the band there. Near Γ they part by 2αk, with a linear coefficient α of 0.06 eV Å along [1 0 3] and next to nothing across it. The spins mix Rashba's pattern with Dresselhaus's. Their component along any one axis makes up at most 88% of their squared length, with each direction of k weighted by its splitting squared. Rashba's pattern makes up 82% of the spins' squared length, with the same weights.", "Spins at the conduction edge: the band's two branches lie 14 meV apart. The edge lies 0.031 Å⁻¹ from the zone-boundary point k = (0.5, 0.5, −0.5), where time reversal makes them meet, and 2.6 meV lower than the band there. Near that point they part by 2αk, with a linear coefficient α of 0.23 eV Å roughly across [3 0 1] and next to nothing along it. The spins turn the opposite way to k as k goes round the point, in Dresselhaus's pattern. Their component along any one axis makes up at most 55% of their squared length, with each direction of k weighted by its splitting squared. Rashba's pattern makes up 0% of the spins' squared length, with the same weights.", "The remaining notes are on the crystal's structure and ground state.", "The ground state's band edges weren't searched for again with spin–orbit coupling, so its gap with that may be too wide."]}, "run_times": {"this_property": ["r²SCAN+SOC single point with band energies (24 atoms, 24 k-points, with a search for the band edges over many further k-points): 4.7 min on 16 vCPUs (Intel Xeon)."]}}